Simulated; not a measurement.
{"formula": "Bi3OTe3", "space_group": "P6_3/m", "property": "electric field gradients and quadrupole couplings", "method": {"name": "r²SCAN+rVV10", "program": "dft", "known_error": "In our tests on 74 crystals, 83 quadrupole couplings of various elements lay typically 10% from the measured ones, and within 25% four times in five, though small ones can be far off."}, "notes": ["The gradients are for atoms at rest. Vzz is the tensor's principal value of largest size. A coupling is the size of eQVzz/h, for the isotope's tabulated quadrupole moment Q (Stone, IAEA, INDC(NDS)-0833, 2021, and for Bi arXiv:2503.19488). The gradients are calculated with harder PAW data than usual, which can change the gradients at elements other than Bi by about a tenth.", "Spin–orbit coupling is left out, which can move the gradients at and beside Bi and Te. In our tests it moved some heavy elements' by next to nothing, and Bi's in Bi₂Se₃ by over half."], "caution": "Some of these results are doubtful; see the notes after them.", "structure": {"cell": {"a": 8.992, "c": 6.479}, "sites": [["Bi", "6h", 0.1086, 0.4019, 0.25], ["O", "2c", "1/3", "2/3", 0.25], ["Te", "6h", 0.3808, 0.296, 0.25]], "relaxed_in": "r²SCAN+rVV10", "starting_structure": "a calculated one from the Alexandria database"}, "values": {"sites": {"Bi": {"Vzz_1e21_V_per_m2": -57.0, "asymmetry": 0.7, "Vzz_axis": "along c", "isotope": "209Bi", "quadrupole_coupling_size_MHz": 582, "highest_NQR_line_MHz": 93.0}, "O": {"Vzz_1e21_V_per_m2": -9.3, "asymmetry": 0.0, "isotope": "17O", "quadrupole_coupling_size_MHz": 5.76, "highest_NQR_line_MHz": 1.73}, "Te": {"Vzz_1e21_V_per_m2": -16.6, "asymmetry": 0.75}}}, "ground_state": {"method": "r²SCAN+rVV10", "program": "dft", "energy_above_hull_meV_per_atom": 133, "magnetic_order": "none"}, "notes_on_the_results": {"notes": ["By Löwdin's projections, Bi's p orbital along the axis of Vzz holds 1.00 electrons, and the two across it 0.72 each on average. These counts move charge from anions to cations, so they compare only between sites with like neighbours, and to about 0.03 electron. In our tests such counts followed large changes of a gradient, but not always those of about 10%.", "At O and Te, a coarser mesh of k-points may change the gradient by up to a quarter, or by 0.04 × 10²¹ V/m² where it is small.", "The remaining notes are on the crystal's structure and ground state.", "Spin–orbit coupling takes the ground state's density of states at the Fermi level from 0.17 to 0.25 per eV per atom."]}, "run_times": {"this_property": ["r²SCAN+rVV10 single point with electric field gradients, 2 runs (14 atoms, 800 eV cutoff): 40 s (288 k-points) and 51 s (490 k-points) on 16 vCPUs (AMD EPYC).", "r²SCAN+rVV10 single point (14 atoms, 288 k-points): 27 s on 16 vCPUs (AMD EPYC).", "Together these used 31 vCPU-minutes."]}}